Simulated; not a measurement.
{"series": "Crystals of M(hmds)2Cl2 (hmds is C[Si](C)(C)[N-][Si](C)(C)C)", "what_changes": "the metal M, or the crystal's form", "about": "These values are gathered from the members' own records, and the series may have further members that aren't given here. A pair of members is compared in the methods that have both. The methods disagree on it if two put it in opposite orders, each by more than any stated margin, and it's otherwise too close to tell if one is within that margin. Signs are counted likewise. A percentage is null where the mean size is within the margin. Agreement between methods doesn't show that they're right.", "quantities": [{"quantity": "the static energy of sublimation, in kJ/mol", "methods_and_checks": ["Plane-wave PAW DFT in VASP 6.6.1, at 520 eV, without spin–orbit coupling. rev-vdW-DF2 relaxed the crystal, with its cell and in its starting symmetry unless a mode at Γ proved clearly unstable, and the free molecule. r²SCAN-D4, r²SCAN+rVV10 and, in all but the dearest crystals, PBE0-D4 are single points on those structures. The compound is taken to stay this crystal and to evaporate whole: melting, other crystal forms, the loss of a ligand and decomposition weren't calculated, so a value doesn't show that it can be sublimed. In a check against measurements, rev-vdW-DF2 met our marks for enthalpies and temperatures, but missed our mark for changes between like compounds. They're mostly halides, carbonyls, cyclopentadienyls and β-diketonates, with no amide or alkoxide. Some vibrations, single points and gases' shapes were redone after its first scores. On 69 measured crystals the enthalpy's mean error was 13% in rev-vdW-DF2, 13% in r²SCAN-D4, 19% in r²SCAN+rVV10 and 11% in PBE0-D4, with biases of +8%, +3%, +17% and +3%. Part of that is the measurements', as two of one compound differ by 13% on average, in the 39 that have several. In rev-vdW-DF2 the change between 92 like pairs was off by 14 kJ/mol (81% of its mean size), with the right sign in 40 of the 53 changes of 10 kJ/mol or more. On 29, the kelvins at which a measured pressure is reached were off by 8%, 12%, 8% and 12%, in that order of methods, and the pressures by a mean 1.0, 1.6, 1.0 and 1.7 powers of ten. For the 16 metal-organics, hypothetical packings included, log10 of the calculated pressure over the measured one averaged +1.2, +1.9, +0.1 and +2.4, and 9 M(acac)3's entropies of sublimation were 12 to 20% too high, which r²SCAN+rVV10's high enthalpies offset. Hypothetical packings were off by 24% in 25 enthalpies and 15% in 6 temperatures, in rev-vdW-DF2. The worst temperature, ZrBr4's, was off by -44%."], "members": [{"member": "Ti(hmds)2Cl2 in P2_12_12_1, COD 4069189", "rev-vdW-DF2": 121.5, "r²SCAN-D4": 104.3, "r²SCAN+rVV10": 119.4, "PBE0-D4": 104.4}, {"member": "Zr(hmds)2Cl2 in P2_12_12_1, hypothetical, packed as its analogue in COD 4069189", "note": "Zr is larger than Ti, and has few and small ligands here, so the real compound may well form bridges, and be far less volatile.", "rev-vdW-DF2": 119.9, "r²SCAN-D4": 103.8, "r²SCAN+rVV10": 117.0, "PBE0-D4": 106.9}, {"member": "Hf(hmds)2Cl2 in P2_12_12_1, hypothetical, packed as its analogue in COD 4069189", "note": "Hf is larger than Ti, and has few and small ligands here, so the real compound may well form bridges, and be far less volatile.", "rev-vdW-DF2": 119.1, "r²SCAN-D4": 100.6, "r²SCAN+rVV10": 116.1, "PBE0-D4": 102.9}], "agreement": {"margin": 2.0, "all methods": {"on_each_member's_sign": {"agree": 3, "disagree": 0}, "on_each_pair's_order": {"agree": 0, "disagree": 1, "too_close_to_tell": 2}}, "r²SCAN-D4 against rev-vdW-DF2": {"on_each_member's_sign": {"agree": 3, "disagree": 0}, "on_each_pair's_order": {"agree": 1, "disagree": 0, "too_close_to_tell": 2}, "mean_difference": -17.3, "mean_absolute_difference_as_percent_of_the_mean_size": 14.4, "mean_absolute_difference_in_changes_between_members_as_percent_of_their_mean_size": null}, "r²SCAN+rVV10 against rev-vdW-DF2": {"on_each_member's_sign": {"agree": 3, "disagree": 0}, "on_each_pair's_order": {"agree": 1, "disagree": 0, "too_close_to_tell": 2}, "mean_difference": -2.67, "mean_absolute_difference_as_percent_of_the_mean_size": 2.2, "mean_absolute_difference_in_changes_between_members_as_percent_of_their_mean_size": null}, "PBE0-D4 against rev-vdW-DF2": {"on_each_member's_sign": {"agree": 3, "disagree": 0}, "on_each_pair's_order": {"agree": 0, "disagree": 0, "too_close_to_tell": 3}, "mean_difference": -15.4, "mean_absolute_difference_as_percent_of_the_mean_size": 12.8, "mean_absolute_difference_in_changes_between_members_as_percent_of_their_mean_size": null}}}]}